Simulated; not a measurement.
{"material": "amorphous SiO₂/largely crystalline HfO₂ with an oxide layer of 75% In and 25% Ti", "family": "dipole layers between amorphous silica and largely crystalline hafnia", "design": {"dopant": "In", "codopant": "Ti", "share": 25}, "added_cations_1e14_per_cm2": {"In": 5.44, "Ti": 1.81}, "method": "Learned potentials made this structure. NEP89 quenched the two films, and PET-MAD relaxed them, and then, with every mass set to 25 u, melted the middle of the stack at 5000 K, held it at 3200 K for 4.5 ps, cooled it to 1400 K in 9 ps and then to 100 K, and relaxed it. r²SCAN at 500 eV (PAW, Γ point, dipole correction) then relaxed it for up to 12 steps, towards 0.12 eV/Å. Atoms tagged 0 stayed where the potentials put them, and those tagged 2 moved as one body. The undoped stacks' and crystalline oxides' values were calculated beforehand in the DFT code, with the same PAW files. A threshold shift is the vacuum step of a blank, which is the same stack with a layer of HfO₂, less this stack's.", "check_against_measurements": "This method missed its check: for six elements, differences between mean shifts were 0.32 V off, where 0.25 was allowed and predicting no change gives 0.44. That supports a large change's direction, and not its size. The other quantities are unchecked. No measured shift was compared for In. Measured with Ti alone, in other stacks: about +0.25 V for 1 nm of its oxide (Maeng et al., Applied Physics Letters 96, 082905, 2010).", "limits": "There is no silicon channel, gate metal or fixed charge, and the layer was put at the interface by hand. The potentials have no explicit long-range electrostatics. PET-MAD's energies favour large dipoles more than r²SCAN's do, so it probably exaggerates differences between layers. The slab's free faces can set its gap. The melt's height is fixed by an assumed volume for each oxide, which the added thickness mostly repeats.", "note": "This is one small glass. Its step scatters from glass to glass by 0.6 to 1.2 V, depending on the layer, so only the mean of many is a prediction. A state's shares are as the DFT code divides it among the atoms, and another division would give other shares.", "zero_of_the_shifts": "The blank only adds HfO₂ to HfO₂, which should shift nothing, yet its vacuum step lies 0.26 ± 0.05 V from that of the stack with no layer, for an unknown cause. So the zero of these shifts is unsure by about that much, and those from the blank were mostly more negative than the measured ones. This layer's mean shift is negative from the blank and positive from the stack with no layer, so the calculation doesn't show which way it moves a threshold.", "threshold_shift_of_all_cells_V": {"mean": -0.043, "standard_error": 0.065, "cells": 127, "mean_from_the_stack_with_no_layer": 0.22}, "r2SCAN": {"vacuum_step_hafnia_less_silica_eV": -2.444, "slab_gap_eV": 2.799, "highest_filled_state_shares": {"O": 0.96, "Si": 0.03, "Hf": 0.0, "In": 0.01, "Ti": 0.0}, "lowest_empty_state_shares": {"O": 0.5, "Si": 0.01, "Hf": 0.09, "In": 0.39, "Ti": 0.02}, "threshold_shift_V": 1.39, "largest_force_left_eV_per_angstrom": 0.118, "dopants": {"In": {"effective_coordination_number": 4.54, "oxygen_bond_angstrom": 2.102, "share_of_its_oxygens_on_Si": 0.4, "share_of_its_oxygens_on_Hf": 0.72}, "Ti": {"effective_coordination_number": 3.81, "oxygen_bond_angstrom": 1.814, "share_of_its_oxygens_on_Si": 0.43, "share_of_its_oxygens_on_Hf": 0.57}}, "Si_O_Si_bridges": 39, "oxygens_on_one_Si": 18, "O_O_bonds": 0}, "structure_from_the_learned_potentials": {"cell_angstrom": [10.5, 10.5, 29.0], "elements": "O Si O O O Si Si Si Si O O Si O O Si O O Si O O O Si O O O O O Si Si Si O O O O O Si O Si O Si O O O Si Si O O O Si Si O O Si O Si O O O O O O Si O O Si O O O O O O Si Hf O O Hf O Hf O Hf O O Hf O Hf O O O O O Hf Hf Hf O O Hf O O O Hf O Hf O Hf O O O O Hf Hf Hf Hf O Hf O O O Hf O O O O O Hf O Hf O O O O Hf O O O O Hf O O O O O Hf O O O O O O In O O O O In In In In Ti O Ti O O O In O", "tags": "000101101000011110101101111000110100010111000001100111101000011001010111222211211122221111112221221122221111221112222112212122111112211121222211111111111111111111111", "positions_angstrom": [[9.705, 2.914, 5.252], [5.353, 4.503, 6.663], [2.316, 9.972, 5.777], [6.463, 3.595, 10.658], [0.91, 6.389, 7.593], [7.203, 5.436, 17.066], [2.42, 10.186, 11.963], [0.956, 6.766, 5.994], [10.494, 6.479, 10.942], [6.154, 0.969, 7.858], [7.594, 1.298, 5.69], [10.492, 2.656, 8.403], [0.578, 3.699, 7.307], [7.646, 8.535, 10.211], [3.076, 3.33, 10.003], [1.333, 6.926, 10.098], [1.984, 10.153, 10.39], [9.18, 1.547, 6.029], [5.533, 10.232, 10.013], [6.654, 5.392, 6.284], [0.273, 5.043, 11.637], [1.004, 9.98, 17.121], [1.204, 1.643, 8.78], [10.137, 9.792, 16.353], [6.727, 9.927, 12.326], [1.77, 2.933, 10.897], [7.13, 6.922, 16.445], [7.882, 5.614, 7.289], [3.874, 9.891, 6.314], [2.011, 6.292, 8.778], [10.148, 7.678, 12.0], [6.475, 6.183, 9.995], [5.508, 2.968, 6.146], [3.606, 6.665, 18.898], [10.183, 0.298, 5.679], [0.75, 9.684, 6.242], [4.953, 0.424, 5.611], [7.79, 7.104, 9.583], [9.308, 1.839, 7.627], [9.612, 1.553, 13.435], [9.928, 0.07, 9.999], [7.992, 1.747, 13.777], [0.666, 5.363, 5.17], [6.073, 1.426, 6.293], [3.725, 6.947, 6.476], [9.153, 5.271, 6.444], [5.13, 4.514, 8.284], [2.499, 4.688, 9.189], [0.281, 3.478, 11.158], [10.303, 4.247, 5.986], [4.221, 5.457, 6.018], [9.978, 3.379, 9.746], [0.841, 0.093, 9.27], [4.051, 3.863, 11.215], [6.354, 4.662, 9.421], [3.804, 10.355, 7.878], [10.03, 2.586, 12.269], [2.442, 7.147, 5.54], [4.506, 8.368, 6.239], [0.769, 9.697, 7.876], [0.193, 8.203, 5.776], [5.392, 10.464, 11.577], [5.362, 1.554, 12.046], [7.91, 7.113, 7.94], [4.909, 0.551, 8.827], [1.711, 9.159, 12.977], [7.689, 4.542, 8.51], [4.01, 1.989, 9.403], [3.37, 6.848, 8.072], [9.822, 10.496, 13.003], [9.178, 6.367, 10.038], [5.384, 3.205, 11.83], [1.019, 6.649, 23.391], [1.01, 2.647, 21.823], [1.018, 5.172, 22.007], [4.517, 1.395, 23.403], [8.184, 8.267, 18.503], [5.706, 0.204, 16.943], [2.768, 5.498, 23.823], [0.824, 1.6, 19.959], [6.388, 1.936, 15.892], [9.907, 3.907, 20.196], [6.266, 4.058, 22.297], [6.268, 0.246, 23.83], [1.015, 1.392, 23.403], [8.014, 10.425, 22.009], [2.277, 1.146, 12.675], [2.776, 1.35, 20.218], [1.128, 2.848, 18.46], [4.642, 5.935, 15.043], [5.228, 4.092, 15.262], [4.669, 1.878, 19.807], [8.017, 6.648, 23.394], [4.513, 7.896, 21.816], [1.017, 10.427, 22.002], [0.999, 4.82, 19.265], [2.765, 2.688, 23.778], [8.012, 2.648, 21.818], [5.017, 8.788, 17.596], [8.445, 8.616, 16.315], [6.269, 7.938, 23.771], [8.016, 1.396, 23.402], [4.518, 10.423, 22.014], [2.767, 4.056, 22.302], [5.659, 4.967, 17.391], [10.133, 2.091, 14.889], [6.566, 1.256, 19.306], [6.135, 3.784, 20.196], [6.266, 9.31, 22.299], [9.766, 9.312, 22.288], [8.355, 2.606, 15.816], [4.698, 5.071, 19.298], [7.706, 10.402, 17.379], [4.517, 6.643, 23.398], [2.76, 7.941, 23.768], [9.759, 2.692, 23.779], [8.012, 7.898, 21.809], [0.98, 8.398, 19.62], [2.831, 8.977, 20.184], [9.768, 5.503, 23.821], [4.516, 5.172, 22.008], [7.454, 4.447, 15.747], [9.767, 7.943, 23.758], [4.656, 8.2, 19.539], [4.513, 2.644, 21.818], [2.765, 9.309, 22.294], [4.209, 0.825, 18.052], [9.725, 9.124, 20.252], [10.476, 6.614, 19.554], [4.601, 0.155, 15.12], [8.189, 6.857, 19.765], [9.768, 0.248, 23.819], [6.267, 5.496, 23.822], [9.321, 1.168, 19.887], [1.961, 0.539, 16.339], [7.995, 10.218, 19.378], [2.762, 0.246, 23.822], [6.303, 9.318, 20.209], [8.016, 5.175, 22.006], [1.019, 7.897, 21.805], [6.264, 2.689, 23.772], [9.765, 4.06, 22.302], [6.115, 6.62, 19.781], [9.686, 6.981, 16.706], [3.549, 2.944, 15.523], [1.07, 7.196, 14.727], [2.738, 4.515, 20.212], [4.165, 3.288, 18.512], [8.055, 2.938, 19.546], [8.095, 5.333, 18.417], [8.717, 2.75, 17.633], [6.601, 9.254, 15.434], [5.603, 3.706, 13.362], [5.254, 7.644, 15.864], [2.908, 1.14, 14.533], [6.446, 0.444, 14.104], [8.823, 9.606, 11.389], [0.873, 6.821, 16.501], [1.517, 8.4, 17.493], [0.162, 8.368, 13.658], [1.408, 5.32, 17.384], [9.024, 8.391, 14.411], [4.029, 9.787, 12.076], [2.762, 2.283, 17.353], [0.912, 10.406, 18.697]]}, "structure_after_r2SCAN": {"cell_angstrom": [10.5, 10.5, 29.0], "elements": "O Si O O O Si Si Si Si O O Si O O Si O O Si O O O Si O O O O O Si Si Si O O O O O Si O Si O Si O O O Si Si O O O Si Si O O Si O Si O O O O O O Si O O Si O O O O O O Si Hf O O Hf O Hf O Hf O O Hf O Hf O O O O O Hf Hf Hf O O Hf O O O Hf O Hf O Hf O O O O Hf Hf Hf Hf O Hf O O O Hf O O O O O Hf O Hf O O O O Hf O O O O Hf O O O O O Hf O O O O O O In O O O O In In In In Ti O Ti O O O In O", "tags": "000101101000011110101101111000110100010111000001100111101000011001010111222211211122221111112221221122221111221112222112212122111112211121222211111111111111111111111", "positions_angstrom": [[9.705, 2.914, 5.252], [5.353, 4.503, 6.663], [2.316, 9.972, 5.777], [6.493, 3.616, 10.65], [0.91, 6.389, 7.593], [7.523, 5.573, 17.079], [2.481, 10.258, 11.979], [0.956, 6.766, 5.994], [10.508, 6.477, 10.932], [6.154, 0.969, 7.858], [7.594, 1.298, 5.69], [10.492, 2.656, 8.403], [0.578, 3.699, 7.307], [7.685, 8.538, 10.221], [3.115, 3.338, 10.004], [1.334, 6.948, 10.089], [2.023, 10.213, 10.413], [9.18, 1.547, 6.029], [5.544, 10.244, 10.016], [6.654, 5.392, 6.284], [0.324, 5.053, 11.629], [1.315, 10.174, 17.193], [1.204, 1.643, 8.78], [10.356, 10.046, 16.593], [6.784, 9.944, 12.312], [1.811, 2.924, 10.89], [7.462, 7.082, 16.51], [7.882, 5.614, 7.289], [3.874, 9.891, 6.314], [2.011, 6.292, 8.778], [10.17, 7.646, 12.032], [6.483, 6.195, 9.995], [5.508, 2.968, 6.146], [3.943, 6.881, 18.992], [10.183, 0.298, 5.679], [0.75, 9.684, 6.242], [4.953, 0.424, 5.611], [7.802, 7.109, 9.581], [9.308, 1.839, 7.627], [9.724, 1.585, 13.429], [9.957, 0.069, 9.995], [8.125, 1.847, 13.825], [0.666, 5.363, 5.17], [6.073, 1.426, 6.293], [3.725, 6.947, 6.476], [9.153, 5.271, 6.444], [5.13, 4.514, 8.284], [2.511, 4.697, 9.209], [0.331, 3.494, 11.139], [10.303, 4.247, 5.986], [4.221, 5.457, 6.018], [10.001, 3.394, 9.746], [0.869, 0.097, 9.267], [4.082, 3.86, 11.236], [6.357, 4.677, 9.414], [3.804, 10.355, 7.878], [10.095, 2.621, 12.263], [2.442, 7.147, 5.54], [4.506, 8.368, 6.239], [0.769, 9.697, 7.876], [0.193, 8.203, 5.776], [5.443, 10.486, 11.578], [5.438, 1.581, 12.054], [7.91, 7.113, 7.94], [4.909, 0.551, 8.827], [1.772, 9.196, 12.957], [7.689, 4.542, 8.51], [4.03, 1.995, 9.409], [3.37, 6.848, 8.072], [9.863, 10.535, 12.98], [9.184, 6.361, 10.048], [5.439, 3.232, 11.832], [1.413, 6.935, 23.448], [1.405, 2.933, 21.88], [1.413, 5.458, 22.064], [4.911, 1.681, 23.461], [8.54, 8.478, 18.639], [5.934, 0.326, 16.885], [3.163, 5.784, 23.881], [1.249, 1.729, 20.08], [6.585, 2.15, 15.969], [10.212, 4.276, 20.263], [6.66, 4.344, 22.354], [6.663, 0.532, 23.887], [1.409, 1.678, 23.46], [8.409, 10.711, 22.066], [2.347, 1.199, 12.738], [3.2, 1.534, 20.343], [1.513, 3.037, 18.624], [4.976, 6.018, 15.068], [5.504, 4.156, 15.282], [5.086, 2.071, 19.92], [8.411, 6.934, 23.451], [4.908, 8.182, 21.873], [1.411, 10.713, 22.059], [1.376, 5.035, 19.337], [3.16, 2.974, 23.835], [8.406, 2.934, 21.875], [5.294, 8.915, 17.591], [8.73, 8.808, 16.442], [6.664, 8.224, 23.828], [8.41, 1.682, 23.459], [4.912, 10.709, 22.072], [3.161, 4.342, 22.359], [5.976, 5.149, 17.428], [10.307, 2.104, 14.868], [7.021, 1.538, 19.627], [6.522, 4.091, 20.265], [6.661, 9.596, 22.356], [10.16, 9.598, 22.345], [8.595, 2.69, 15.875], [5.059, 5.278, 19.335], [7.881, 10.603, 17.482], [4.912, 6.929, 23.456], [3.155, 8.227, 23.826], [10.153, 2.978, 23.837], [8.407, 8.184, 21.866], [1.37, 8.611, 19.68], [3.219, 9.21, 20.247], [10.162, 5.789, 23.878], [4.91, 5.458, 22.065], [7.771, 4.578, 15.77], [10.161, 8.229, 23.816], [5.022, 8.422, 19.577], [4.908, 2.93, 21.876], [3.16, 9.595, 22.351], [4.624, 0.97, 18.184], [10.162, 9.423, 20.308], [10.872, 6.849, 19.61], [4.809, 0.329, 15.097], [8.539, 6.994, 19.811], [10.162, 0.534, 23.876], [6.661, 5.782, 23.879], [9.739, 1.423, 19.952], [2.259, 0.733, 16.398], [8.361, 10.471, 19.471], [3.156, 0.532, 23.88], [6.645, 9.579, 20.261], [8.41, 5.461, 22.063], [1.413, 8.183, 21.862], [6.658, 2.975, 23.83], [10.159, 4.346, 22.36], [6.475, 6.854, 19.828], [10.012, 7.2, 16.843], [3.789, 3.085, 15.606], [1.282, 7.186, 14.743], [3.126, 4.74, 20.278], [4.549, 3.451, 18.605], [8.458, 3.193, 19.609], [8.416, 5.503, 18.436], [9.023, 2.9, 17.668], [6.877, 9.406, 15.45], [5.701, 3.731, 13.363], [5.58, 7.732, 15.883], [3.099, 1.354, 14.55], [6.616, 0.532, 14.046], [8.881, 9.603, 11.389], [1.181, 6.991, 16.554], [1.848, 8.599, 17.485], [0.331, 8.307, 13.652], [1.738, 5.507, 17.451], [9.311, 8.52, 14.567], [4.077, 9.839, 12.098], [3.131, 2.407, 17.492], [1.368, 10.611, 18.768]]}, "run_times": ["melt and quench of 2 cells with the learned potential PET-MAD, 64 runs (165 atoms): 2,012 to 5,506 s each on 4 vCPUs (AMD EPYC, Intel Xeon).", "r²SCAN relaxation, 127 runs (165 atoms): 102 to 1,129 s each on 16 vCPUs (AMD EPYC, Intel Xeon).", "HSE06 single point, 4 runs (165 atoms): 474 to 1,427 s each on 16 vCPUs (AMD EPYC, Intel Xeon)."]}